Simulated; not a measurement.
{"material": "amorphous SiO₂/largely crystalline HfO₂ with an oxide layer of 75% Ta and 25% Ce", "family": "dipole layers between amorphous silica and largely crystalline hafnia", "design": {"dopant": "Ce", "codopant": "Ta", "share": 75}, "added_cations_1e14_per_cm2": {"Ce": 1.81, "Ta": 5.44}, "method": "Learned potentials made this structure. NEP89 quenched the two films, and PET-MAD relaxed them, and then, with every mass set to 25 u, melted the middle of the stack at 5000 K, held it at 3200 K for 4.5 ps, cooled it to 1400 K in 9 ps and then to 100 K, and relaxed it. r²SCAN at 500 eV (PAW, Γ point, dipole correction) then relaxed it for up to 12 steps, towards 0.12 eV/Å. Atoms tagged 0 stayed where the potentials put them, and those tagged 2 moved as one body. The undoped stacks' and crystalline oxides' values were calculated beforehand in the DFT code, with the same PAW files. A threshold shift is the vacuum step of a blank, which is the same stack with a layer of HfO₂, less this stack's.", "check_against_measurements": "This method missed its check: for six elements, differences between mean shifts were 0.32 V off, where 0.25 was allowed and predicting no change gives 0.44. That supports a large change's direction, and not its size. The other quantities are unchecked. No measured shift was compared for Ce.", "limits": "There is no silicon channel, gate metal or fixed charge, and the layer was put at the interface by hand. The potentials have no explicit long-range electrostatics. PET-MAD's energies favour large dipoles more than r²SCAN's do, so it probably exaggerates differences between layers. The slab's free faces can set its gap. The melt's height is fixed by an assumed volume for each oxide, which the added thickness mostly repeats.", "note": "This is one small glass. Its step scatters from glass to glass by 0.6 to 1.2 V, depending on the layer, so only the mean of many is a prediction. A state's shares are as the DFT code divides it among the atoms, and another division would give other shares.", "zero_of_the_shifts": "The blank only adds HfO₂ to HfO₂, which should shift nothing, yet its vacuum step lies 0.26 ± 0.05 V from that of the stack with no layer, for an unknown cause. So the zero of these shifts is unsure by about that much, and those from the blank were mostly more negative than the measured ones.", "threshold_shift_of_all_cells_V": {"mean": -0.377, "standard_error": 0.063, "cells": 125, "mean_from_the_stack_with_no_layer": -0.113}, "r2SCAN": {"vacuum_step_hafnia_less_silica_eV": -0.465, "slab_gap_eV": 0.951, "highest_filled_state_shares": {"Si": 0.0, "O": 0.96, "Hf": 0.04, "Ta": 0.0, "Ce": 0.0}, "lowest_empty_state_shares": {"Si": 0.0, "O": 0.04, "Hf": 0.0, "Ta": 0.0, "Ce": 0.95}, "threshold_shift_V": -1.368, "largest_force_left_eV_per_angstrom": 0.115, "dopants": {"Ce": {"effective_coordination_number": 4.16, "oxygen_bond_angstrom": 2.202, "share_of_its_oxygens_on_Si": 0.0, "share_of_its_oxygens_on_Hf": 1.0}, "Ta": {"effective_coordination_number": 5.21, "oxygen_bond_angstrom": 1.949, "share_of_its_oxygens_on_Si": 0.46, "share_of_its_oxygens_on_Hf": 0.38}}, "Si_O_Si_bridges": 41, "oxygens_on_one_Si": 14, "O_O_bonds": 0}, "structure_from_the_learned_potentials": {"cell_angstrom": [10.5, 10.5, 30.0], "elements": "Si O O O O Si O Si O O O O O O O O Si O O O O Si Si O Si Si Si Si O O O O O O O O O Si O O O Si Si O O O Si O Si Si Si Si O O Si O O O O O O O Si Si O O Si Si O Si O O Hf O O O Hf O O Hf O Hf Hf Hf O O O Hf Hf Hf O O O O O O O O O O O Hf O Hf Hf O O O Hf Hf O Hf O Hf O O O O O Hf Hf O O O O O Hf O O O O Hf Hf O Hf O O O O O O O Hf Hf Ta O O Ta O O Ce Ta O O Ce O Ta Ta O O O O O O O O O O O Ta O", "tags": "111110011001101000000000011101110111111111001001100110110110101100000001212111111121211212121212122122221121111111212222212221112212211122221222111111111111111111111111111", "positions_angstrom": [[4.086, 9.743, 14.874], [6.174, 4.249, 11.645], [8.554, 1.387, 11.169], [2.271, 8.03, 11.313], [3.877, 10.272, 10.494], [8.188, 0.898, 6.907], [1.486, 5.811, 5.258], [2.419, 9.655, 11.11], [10.432, 7.015, 11.834], [5.612, 6.841, 7.255], [10.018, 4.666, 8.517], [8.287, 3.527, 10.007], [9.235, 6.632, 14.17], [2.063, 1.444, 7.878], [8.793, 9.22, 10.428], [3.98, 1.221, 5.929], [5.26, 0.381, 6.5], [0.76, 6.857, 7.573], [5.217, 0.581, 8.101], [10.128, 4.132, 6.011], [8.543, 2.496, 7.234], [6.962, 6.324, 8.053], [1.515, 7.2, 6.167], [6.756, 0.891, 6.095], [4.861, 9.972, 9.209], [1.41, 6.608, 11.307], [9.509, 2.532, 10.506], [7.13, 1.256, 11.958], [9.312, 0.175, 5.933], [0.785, 3.846, 14.001], [8.466, 5.34, 11.774], [1.861, 5.323, 12.204], [3.102, 7.544, 6.381], [9.642, 9.548, 12.998], [1.982, 2.516, 16.033], [2.419, 0.113, 12.39], [6.263, 9.43, 9.803], [7.457, 4.331, 15.654], [1.376, 10.221, 10.037], [10.392, 1.762, 9.356], [6.738, 5.6, 9.51], [6.157, 3.581, 13.136], [1.259, 4.335, 5.972], [4.125, 8.691, 8.516], [1.464, 5.948, 9.826], [7.865, 5.227, 7.188], [2.407, 1.551, 6.248], [7.884, 7.744, 12.325], [9.025, 6.629, 12.538], [0.943, 5.465, 8.394], [9.067, 4.085, 7.266], [7.747, 9.165, 9.198], [5.613, 1.496, 11.328], [0.387, 9.993, 7.797], [8.395, 9.238, 12.0], [7.228, 2.344, 13.149], [1.448, 0.438, 5.552], [2.511, 2.728, 12.094], [10.384, 8.835, 15.736], [7.754, 7.709, 8.486], [0.045, 3.334, 11.476], [8.077, 10.421, 8.252], [7.41, 4.715, 10.701], [1.308, 3.781, 12.443], [0.643, 8.482, 5.615], [5.111, 9.277, 6.176], [0.287, 9.986, 6.174], [4.492, 8.036, 7.059], [2.027, 2.975, 5.514], [0.948, 0.635, 8.798], [1.867, 4.512, 7.475], [4.152, 5.304, 18.538], [8.455, 9.692, 23.203], [6.563, 1.224, 16.862], [4.574, 9.685, 24.69], [9.69, 4.569, 19.713], [1.925, 0.959, 20.525], [8.751, 9.605, 21.097], [8.153, 2.697, 21.092], [1.864, 7.954, 16.404], [3.143, 2.622, 21.097], [4.914, 9.872, 19.808], [0.621, 0.93, 24.3], [2.81, 1.18, 17.302], [7.34, 0.943, 22.92], [9.55, 8.231, 18.466], [8.004, 5.711, 16.363], [5.872, 0.938, 24.314], [7.65, 4.598, 20.147], [3.212, 6.176, 23.209], [6.272, 9.857, 21.122], [1.766, 9.678, 24.728], [5.969, 9.285, 18.032], [4.575, 6.179, 24.691], [1.947, 7.318, 18.356], [1.767, 6.175, 24.728], [2.012, 4.333, 19.432], [7.02, 6.191, 24.742], [1.77, 2.676, 24.727], [4.296, 7.974, 19.409], [4.625, 4.435, 22.726], [0.623, 7.928, 24.305], [4.621, 0.933, 22.728], [0.622, 4.428, 24.304], [0.709, 4.621, 20.962], [3.413, 0.657, 19.184], [4.578, 2.687, 24.683], [0.442, 6.415, 16.385], [3.945, 4.344, 20.368], [9.54, 7.887, 20.473], [0.489, 2.558, 20.719], [7.639, 0.754, 20.614], [3.13, 9.667, 21.092], [9.896, 2.67, 18.898], [9.868, 0.942, 22.716], [0.121, 3.629, 17.268], [9.872, 7.936, 22.721], [4.625, 7.927, 22.731], [9.825, 9.691, 24.674], [5.871, 4.438, 24.316], [8.458, 6.191, 23.209], [1.084, 1.358, 18.628], [7.343, 7.939, 22.924], [7.021, 2.689, 24.736], [7.017, 9.689, 24.733], [6.096, 1.155, 19.372], [2.389, 7.828, 20.213], [6.223, 3.949, 16.622], [2.094, 0.928, 22.912], [9.826, 6.186, 24.682], [0.677, 6.687, 20.737], [8.456, 2.692, 23.205], [3.211, 9.679, 23.211], [3.169, 6.066, 21.105], [10.455, 10.028, 18.164], [4.19, 0.203, 16.2], [9.869, 4.44, 22.72], [2.098, 7.926, 22.919], [7.342, 4.444, 22.925], [2.094, 4.427, 22.914], [5.784, 3.746, 19.894], [9.828, 2.688, 24.676], [5.874, 7.935, 24.318], [3.21, 2.679, 23.206], [9.69, 10.394, 14.732], [7.16, 10.205, 12.378], [0.831, 9.51, 20.008], [3.95, 1.448, 12.352], [6.82, 6.09, 18.965], [10.433, 1.438, 14.012], [2.316, 4.887, 17.363], [9.217, 7.102, 15.987], [8.39, 6.312, 21.084], [6.716, 4.637, 14.228], [5.43, 6.855, 17.786], [8.749, 3.387, 15.42], [6.553, 9.868, 16.337], [6.03, 2.616, 18.037], [4.127, 2.727, 17.808], [1.807, 9.798, 17.266], [5.42, 8.825, 15.204], [3.306, 6.466, 16.314], [7.898, 0.041, 15.01], [4.699, 2.917, 13.404], [7.889, 3.264, 18.525], [9.023, 0.779, 19.028], [10.122, 0.933, 16.438], [2.762, 8.873, 14.815], [7.809, 8.379, 16.394], [0.11, 2.768, 15.459], [4.546, 0.22, 13.66]]}, "structure_after_r2SCAN": {"cell_angstrom": [10.5, 10.5, 30.0], "elements": "Si O O O O Si O Si O O O O O O O O Si O O O O Si Si O Si Si Si Si O O O O O O O O O Si O O O Si Si O O O Si O Si Si Si Si O O Si O O O O O O O Si Si O O Si Si O Si O O Hf O O O Hf O O Hf O Hf Hf Hf O O O Hf Hf Hf O O O O O O O O O O O Hf O Hf Hf O O O Hf Hf O Hf O Hf O O O O O Hf Hf O O O O O Hf O O O O Hf Hf O Hf O O O O O O O Hf Hf Ta O O Ta O O Ce Ta O O Ce O Ta Ta O O O O O O O O O O O Ta O", "tags": "111110011001101000000000011101110111111111001001100110110110101100000001212111111121211212121212122122221121111111212222212221112212211122221222111111111111111111111111111", "positions_angstrom": [[4.506, 9.493, 14.67], [6.26, 4.178, 11.671], [8.67, 1.346, 11.196], [2.334, 8.016, 11.275], [3.89, 10.307, 10.486], [8.188, 0.898, 6.907], [1.486, 5.811, 5.258], [2.438, 9.65, 11.118], [10.505, 6.951, 11.704], [5.612, 6.841, 7.255], [10.018, 4.666, 8.517], [8.334, 3.478, 10.009], [9.545, 6.411, 14.1], [2.063, 1.444, 7.878], [8.815, 9.147, 10.396], [3.98, 1.221, 5.929], [5.26, 0.381, 6.5], [0.76, 6.857, 7.573], [5.217, 0.581, 8.101], [10.128, 4.132, 6.011], [8.543, 2.496, 7.234], [6.962, 6.324, 8.053], [1.515, 7.2, 6.167], [6.756, 0.891, 6.095], [4.861, 9.972, 9.209], [1.506, 6.572, 11.26], [9.574, 2.516, 10.52], [7.244, 1.161, 11.961], [9.312, 0.175, 5.933], [1.13, 3.642, 13.96], [8.535, 5.299, 11.728], [1.952, 5.292, 12.173], [3.102, 7.544, 6.381], [9.888, 9.44, 12.836], [2.386, 2.224, 15.934], [2.499, 0.074, 12.418], [6.26, 9.42, 9.799], [7.825, 4.108, 15.578], [1.403, 10.234, 10.042], [10.412, 1.771, 9.329], [6.767, 5.566, 9.507], [6.277, 3.478, 13.15], [1.259, 4.335, 5.972], [4.125, 8.691, 8.516], [1.581, 5.904, 9.786], [7.865, 5.227, 7.188], [2.407, 1.551, 6.248], [8.04, 7.678, 12.42], [9.167, 6.536, 12.515], [0.943, 5.465, 8.394], [9.067, 4.085, 7.266], [7.745, 9.16, 9.195], [5.755, 1.419, 11.278], [0.387, 9.993, 7.797], [8.534, 9.15, 11.991], [7.311, 2.217, 13.174], [1.448, 0.438, 5.552], [2.682, 2.698, 11.887], [10.846, 8.545, 15.561], [7.754, 7.709, 8.486], [0.145, 3.308, 11.468], [8.077, 10.421, 8.252], [7.456, 4.674, 10.692], [1.482, 3.711, 12.36], [0.643, 8.482, 5.615], [5.111, 9.277, 6.176], [0.287, 9.986, 6.174], [4.492, 8.036, 7.059], [2.027, 2.975, 5.514], [0.948, 0.635, 8.798], [1.867, 4.512, 7.475], [4.612, 4.919, 18.39], [8.944, 9.265, 23.053], [6.949, 0.93, 16.717], [5.063, 9.258, 24.539], [10.157, 4.15, 19.611], [2.394, 0.547, 20.386], [9.213, 9.168, 20.943], [8.647, 2.262, 20.935], [2.336, 7.614, 16.222], [3.609, 2.203, 20.936], [5.371, 9.467, 19.619], [1.11, 0.504, 24.15], [3.237, 0.848, 17.173], [7.829, 0.516, 22.77], [10.011, 7.794, 18.256], [8.359, 5.498, 16.289], [6.361, 0.511, 24.163], [8.133, 4.181, 20.065], [3.701, 5.749, 23.059], [6.724, 9.407, 20.927], [2.254, 9.251, 24.577], [6.365, 8.873, 17.796], [5.064, 5.753, 24.54], [2.419, 6.94, 18.179], [2.256, 5.749, 24.578], [2.472, 3.938, 19.27], [7.509, 5.765, 24.591], [2.259, 2.25, 24.576], [4.768, 7.553, 19.248], [5.114, 4.009, 22.575], [1.112, 7.502, 24.154], [5.11, 0.506, 22.578], [1.111, 4.002, 24.153], [1.19, 4.199, 20.832], [3.856, 0.251, 19.02], [5.067, 2.261, 24.532], [0.901, 6.107, 16.184], [4.398, 3.925, 20.204], [10.034, 7.473, 20.32], [0.972, 2.15, 20.583], [8.093, 0.316, 20.478], [3.598, 9.245, 20.925], [10.335, 2.259, 18.785], [10.356, 0.516, 22.566], [0.533, 3.31, 17.183], [10.361, 7.51, 22.57], [5.114, 7.501, 22.581], [10.314, 9.265, 24.524], [6.36, 4.011, 24.165], [8.947, 5.765, 23.059], [1.53, 0.963, 18.495], [7.832, 7.513, 22.773], [7.51, 2.262, 24.585], [7.506, 9.262, 24.582], [6.565, 0.754, 19.225], [2.868, 7.41, 20.056], [6.645, 3.67, 16.591], [2.583, 0.501, 22.762], [10.315, 5.759, 24.532], [1.165, 6.269, 20.568], [8.945, 2.266, 23.054], [3.7, 9.252, 23.06], [3.651, 5.647, 20.948], [10.9, 9.638, 18.009], [4.628, -0.148, 16.067], [10.358, 4.013, 22.569], [2.587, 7.5, 22.769], [7.831, 4.018, 22.774], [2.583, 4.001, 22.764], [6.255, 3.339, 19.791], [10.317, 2.261, 24.526], [6.362, 7.509, 24.168], [3.699, 2.253, 23.055], [10.091, 10.13, 14.624], [7.305, 10.115, 12.378], [1.278, 9.074, 19.83], [4.072, 1.378, 12.281], [7.27, 5.666, 18.893], [10.835, 1.189, 13.933], [2.761, 4.539, 17.21], [9.647, 6.85, 15.944], [8.888, 5.907, 20.943], [6.949, 4.485, 14.236], [5.924, 6.432, 17.664], [9.117, 3.174, 15.307], [6.94, 9.613, 16.14], [6.474, 2.277, 17.963], [4.553, 2.369, 17.732], [2.246, 9.454, 17.088], [5.925, 8.677, 14.825], [3.779, 6.112, 16.169], [8.309, -0.141, 14.879], [4.805, 2.818, 13.396], [8.344, 2.878, 18.405], [9.479, 0.356, 18.903], [10.517, 0.654, 16.347], [3.251, 8.52, 14.64], [8.291, 8.196, 16.205], [0.481, 2.501, 15.379], [4.725, 0.113, 13.521]]}, "run_times": ["melt and quench of 2 cells with the learned potential PET-MAD, 64 runs (171 atoms): 2,213 to 5,624 s each on 4 vCPUs (AMD EPYC, Intel Xeon).", "r²SCAN relaxation, 128 runs (171 atoms): 453 to 12,162 s each on 16 vCPUs (AMD EPYC, Intel Xeon).", "HSE06 single point, 4 runs (171 atoms): 829 to 1,451 s each on 16 vCPUs (Intel Xeon)."]}